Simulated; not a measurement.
{"property": "capture of carriers at a defect's level", "host": "β-Ga₂O₃", "formula": "Ga2O3", "space_group": "C2/m", "defect": "Ca on a site of Ga next to a vacancy of O", "symbol": "Ca_Ga–v_O", "level": "(+3/+2)", "lies_on": "site 1 of Ga's 2 kinds (4 O at a mean 1.84 Å in the crystal) and site 1 of O's 3 kinds (3 Ga at a mean 1.91 Å in the crystal)", "series": ["Capture at the levels of Ca_Ga–v_O in β-Ga₂O₃", "Capture at the (+3/+2) level of Ca_Ga in β-Ga₂O₃, alone and with a neighbouring defect", "Capture at the (+3/+2) level of v_O in β-Ga₂O₃, alone and with a neighbouring defect"], "method": "Every value is calculated by DFT, and not measured, in our plane-wave PAW DFT code. Each is under its method's name: the screened hybrid HSE06; DD-r²SCAN, which is r²SCAN with a share of 1/ε∞ = 0.265 of unscreened exact exchange; the middle-range hybrid HISS; or plain r²SCAN, whose gap is too narrow. The cell has 170 sites, on r²SCAN's lattice, with one mean-value k-point and smooth cutoffs centred on 510 eV (HSE06 and HISS) and 540 eV (DD-r²SCAN and r²SCAN). Each charge's start came from a search of many sites, shapes and spins in r²SCAN and HSE06, on an earlier build. HSE06 relaxed those starts. To find two states that a downhill path joins, one charge's structure is then given the other charge and relaxed. Each method relaxed both states at those spins, and followed each along the line through the minima, with closed shells kept unpolarised. Lower electronic states were searched for at both minima's structures, and not at the other points. The points take a looser SCF tolerance than the default, which moved a test's energy by under 0.2 meV. Where the carrier leaves its orbital on the defect, the difference of the two curves is extended as a straight line. Levels have Kumagai and Oba's correction (Phys. Rev. B 89, 195205), and count from that method's own band edges. The ions beyond the cell are added, as a second vibration that a point charge displaces, to the relaxation energies, Huang–Rhys factors, light, barriers and cross-sections. Cross-sections follow Alkauskas, Yan and Van de Walle (Phys. Rev. B 90, 075202), on each method's anharmonic curves. All take HSE06's electron–phonon coupling with the bands within 26 meV of the edge, uncorrected for the cell's charge, and a point charge's Sommerfeld factor at HSE06's harmonic mean mass. That analysis is by our own code. There is no spin–orbit coupling, dispersion term, vibrational entropy or narrowing of the gap by vibrations.", "lab_check": {"result": "This kind missed most of the marks that were set before it was compared with measurements. Only its levels passed. The figures are HSE06's, mostly for Si, Ge and GaN, and no gate oxide or silicon nitride was checked.", "levels": "Passed in HSE06 and DD-r²SCAN, and missed in the other two. 55 of 57 were found, and missed by 0.13 eV on average (10% of the gap), and by up to 0.67. DD-r²SCAN's missed by 0.13, HISS's by 0.18 and r²SCAN's by 0.28. Differences within a host missed by 0.14 eV, which is 90% of their mean size, though those over 0.2 eV had the right sign in 93% of pairs. The only three in oxides (Ga₂O₃ and ZnO) were all about 0.4 eV too shallow (34 to 71% of their depth). HSE06's gaps of GaN and AlN are 8% too narrow, and the other hybrids' 5 to 16% too wide. Oxides' gaps may be further off.", "relaxation_energies": "Missed. 20 were too large by 0.17 eV on average (53% of the measured mean), as an offset and not a factor, and the other hybrids' were larger still. In GaN about 0.07 eV of that comes from how the measured ones are defined. Changes within a host were good to 28%, and those over 0.1 eV had the right sign in 96% of pairs. Ten phonon energies were 37% too low, largely as they leave out the ions beyond the cell.", "light": "Missed. All 16 energies were too low, by 0.45 eV on average (17%; DD-r²SCAN's missed by 12% and HISS's by 11%) and by up to 1.3 in ZnO, though changes over 0.2 eV within a host all had the right sign. Ten widths in GaN were within 11% on average, but their order was unreliable.", "cross_sections": "Missed badly. 30 of 44 got a value. The 16 that release under three times their relaxation energy were off by a median factor of 10, and by up to 10⁵. The other 14 were off by a median factor of about 6,000, and by up to 10¹⁰ or more, nearly all too low, as were all 7 at attractive centres.", "barriers": "Missed. The cross-sections' own had a value for only 11, which missed by 0.02 eV on average, or as much as their size. Of the 16 classical barriers on the curves, 8 were under 0.1 eV, and the rest were 0.12 to 2.3 eV. So a high barrier or a small cross-section here doesn't show that the real capture is slow."}, "known_error": "A random sample, of 69 levels of 25 defects, was repeated in HSE06 in a cell about twice as large, at one k-point. In gaps over 2 eV the levels moved by 0.3% of the gap on average, the relaxation energies by 1.5% of their mean and the barriers by 5% of theirs. In narrower gaps those were 1.3%, 7% and 27%, the last mostly in a few cases. Cross-sections typically moved under twofold, but at worst by over 10⁵ (in Ge). By the later, fuller set of those repeats, about one in nine distances between the minima, and one in seven Huang–Rhys factors, moved by 10% or more. Searching 26 crossings in all coordinates changed their barriers by about 20% of their mean, and lowered 5 by over 0.1 eV. In a small cell, VASP's HSE06 repeated 172 sums of the two relaxation energies to 0.3% of their mean in the wider gaps, and to 0.5% in the narrower. In one more it ended in another electronic state, and was 55% higher. A barrier that rests on an extended curve is rough. Searching 61 defects again, with three times the random moves, found a lower state at 7 of their 183 stable charges (4%).", "definitions": "Q is the mass-weighted distance along the straight line from the higher charge's minimum (x = 0) to the lower's (x = 1). A charge's relaxation energy is its energy at the other's structure above its own minimum. Its phonon energy is from the cell's curvature along Q about that minimum, and its Huang–Rhys factor counts the phonons in its relaxation. A barrier on the curves is the least classical energy at which the two states meet, with the carrier at its band's edge. Tunnelling or a crossing off the line can make a real activation energy far lower, and a repulsive centre's field adds to it. Marcus's is (released − λ)²/4λ, for the mean relaxation energy λ, where the two are within twofold. A capture is inverted if it releases more than the final charge's relaxation energy. Light's energies are vertical ones, between the level and that band's edge. They're given where they lie in the gap and both charges keep the carrier on the defect, and don't show that it glows. A width is at half height, for a Gaussian. It takes one vibration along the line for all those in the cell, and so is narrower than they would give wherever soft and stiff ones both take part. A cross-section is for direct capture by many phonons alone, into one final structure, and is the coefficient over √(3kT/m), with the density-of-states mass. It leaves out capture through excited or hydrogen-like states, other vibrations, Auger capture and light, so a real one can be far larger. The carrier is taken to be in its band, though many oxides trap holes by themselves. A host's atom between the sites, with an empty site beside it, has sometimes just swung aside by about 1 Å, with its bonds whole. A small v is a vacancy.", "notes_with_values_in_HSE06_unless_they_name_another_method": ["In this host HSE06 traps a hole with no defect, about 0.24 eV from its band's edge. So a defect binds one only by as much as its level is deeper than that.", "Some of these results are doubtful; see the notes after them."], "band_gap_eV": {"HSE06": 4.21, "DD-r²SCAN": 5.54, "HISS": 5.39, "r²SCAN": 3.02}, "level_above_valence_band_eV": {"HSE06": 0.31, "DD-r²SCAN": 1.1, "HISS": 0.92, "r²SCAN": -0.4}, "distance_between_the_minima_u½Å": {"HSE06": 2.74, "DD-r²SCAN": 2.94, "HISS": 3.03, "r²SCAN": 2.26}, "longest_move_of_an_atom_Å": {"HSE06": 0.21, "DD-r²SCAN": 0.24, "HISS": 0.25, "r²SCAN": 0.21}, "part_of_each_relaxation_energy_from_ions_beyond_the_cell_eV": 0.3, "states": [{"charge": 3, "net_spin_μB": 2, "structure_in_HSE06": "One Ca lies 0.84 Å from a 4-fold site of Ga, with 5 O at 2.09 to 2.50 Å. A 3-fold site of O is empty, 1.31 Å from the Ca.", "relaxation_is_a_rough_one_from_an_extended_curve_in": "HSE06 and r²SCAN", "relaxation_energy_eV": {"HSE06": 1.16, "DD-r²SCAN": 1.35, "HISS": 1.43, "r²SCAN": 0.7}, "phonon_energy_meV": {"HSE06": 32, "DD-r²SCAN": 32, "HISS": 31, "r²SCAN": 29}, "Huang_Rhys_factor": {"HSE06": 31.0, "DD-r²SCAN": 37.0, "HISS": 40.0, "r²SCAN": 18.0}}, {"charge": 2, "net_spin_μB": 1, "structure_in_HSE06": "One Ca lies 0.67 Å from a 4-fold site of Ga, with 5 O at 2.10 to 2.71 Å. A 3-fold site of O is empty, 1.38 Å from the Ca.", "relaxation_energy_eV": {"HSE06": 1.29, "DD-r²SCAN": 1.52, "HISS": 1.58, "r²SCAN": 0.81}, "phonon_energy_meV": {"HSE06": 37, "DD-r²SCAN": 37, "HISS": 37, "r²SCAN": 36}, "Huang_Rhys_factor": {"HSE06": 31.0, "DD-r²SCAN": 37.0, "HISS": 38.0, "r²SCAN": 18.0}}], "electron_capture": {"reaction": "Ca_Ga–v_O(+3) + e⁻ → Ca_Ga–v_O(+2)", "centre": "attractive", "energy_released_eV": {"HSE06": 3.9, "DD-r²SCAN": 4.44, "HISS": 4.47, "r²SCAN": 3.42}, "barrier_rests_on_an_extended_curve_in": "HSE06, DD-r²SCAN, HISS and r²SCAN", "barrier_on_the_curves_eV": {"r²SCAN": "over 2.5"}, "Marcus's_barrier_eV": {"HSE06": 1.46, "DD-r²SCAN": 1.57, "HISS": 1.46, "r²SCAN": 2.34}, "emitted_light_eV": {"HSE06": 2.61, "DD-r²SCAN": 2.92, "HISS": 2.89, "r²SCAN": 2.61}, "its_width_at_0_K_eV": {"DD-r²SCAN": 0.59, "HISS": 0.6, "r²SCAN": 0.43}, "no_cross_section": "No usable electron–phonon coupling was obtained."}, "hole_capture": {"reaction": "Ca_Ga–v_O(+2) + h⁺ → Ca_Ga–v_O(+3)", "centre": "repulsive", "energy_released_eV": {"HSE06": 0.31, "DD-r²SCAN": 1.1, "HISS": 0.92, "r²SCAN": -0.4}, "barrier_rests_on_an_extended_curve_in": "r²SCAN", "barrier_on_the_curves_eV": {"DD-r²SCAN": 0.01, "HISS": 0.05}, "Marcus's_barrier_eV": {"HSE06": 0.17, "DD-r²SCAN": 0.02, "HISS": 0.06, "r²SCAN": 0.44}, "absorbed_light_that_frees_the_carrier_eV": {"HSE06": 1.6, "DD-r²SCAN": 2.62, "HISS": 2.5, "r²SCAN": 0.41}, "no_cross_section": "No usable electron–phonon coupling was obtained."}, "agreement_between_methods": {"the_level_lies": {"in the gap's lower half": "HSE06, DD-r²SCAN and HISS", "outside the gap": "r²SCAN"}, "the_lower_barrier_on_the_curves_is": {"the hole's": "HSE06, DD-r²SCAN, HISS and r²SCAN"}, "the_electron's_capture_is": {"inverted": "HSE06, DD-r²SCAN, HISS and r²SCAN"}, "the_hole's_capture_is": {"not inverted": "HSE06, DD-r²SCAN, HISS and r²SCAN"}, "range_of_λ_among_the_hybrids_as_percent_of_its_mean": 20}, "atoms_in_HSE06": {"orbital_that_takes_the_carrier": "By Löwdin's projections at x = 0.5 and one k-point, which can make like atoms differ, it has 70% on O3 (mostly p) and 11% on O6 (mostly p), and 3% on the half of the atoms that is furthest from the defect.", "bonds_and_near_distances_that_change_most_Å_from_+3_to_+2": ["O5–Ca1 2.504 → 2.707", "O3–Ca1 2.366 → 2.167", "O3–Ga4 2.073 → 1.888", "Ga4–O8 1.967 → 2.072", "Ga3–O3 1.908 → 1.804", "Ga1–Ca1 3.299 → 3.379", "O4–Ca1 2.499 → 2.576"], "shortest_distances_between_a_vacancy's_neighbours_Å": ["Ga–Ca 3.33 → 3.31 (3.30 in the perfect crystal)", "Ga–Ca 3.30 → 3.38 (3.30 in the perfect crystal)", "Ga–Ga 3.45 → 3.47 (3.04 in the perfect crystal)"], "columns": "atom | place at x = 0, in Å from the defect's middle | move to x = 1, in Å | moments at x = 0 and 1, in μB | Bader charges likewise", "nearest_atoms": ["Ca1 | -0.11 0.00 0.65 | 0.16 -0.09 0.08 | 0.01 0.01 | 1.61 1.60", "O1 | -0.88 0.01 2.59 | 0.00 0.01 0.02 | 0.01 0.00 | -1.35 -1.35", "Ga1 | 0.55 1.72 -2.09 | -0.01 0.00 0.01 | 0.00 0.00 | 1.98 1.98", "Ga2 | 0.55 -1.74 -2.11 | 0.01 -0.01 0.02 | 0.00 0.00 | 1.98 1.98", "O2 | 1.51 1.54 1.43 | 0.02 0.03 0.01 | 0.80 0.79 | -0.81 -0.81", "O3 | 1.51 -1.53 1.42 | 0.04 0.02 -0.07 | 0.79 0.00 | -0.81 -1.35", "Ga3 | 0.53 -3.13 1.10 | 0.11 0.09 0.02 | 0.01 0.00 | 1.97 1.96", "O6 | 1.02 -1.54 3.95 | -0.04 0.00 0.20 | 0.10 0.00 | -1.28 -1.33", "Ga4 | 3.56 -1.52 1.77 | -0.15 0.00 -0.05 | 0.01 0.00 | 2.05 2.05", "O7 | 3.78 -3.02 0.59 | 0.06 -0.03 -0.01 | 0.01 0.00 | -1.33 -1.33"]}, "curves_in_HSE06": {"columns": "x | Q in u½Å | the cell's energy in eV above its own minimum, of Ca_Ga–v_O(+3) | of Ca_Ga–v_O(+2). Brackets mark a point that the curve leaves out, as one charge's electrons are changing their state there or before it, and a dash one that wasn't obtained.", "points": ["-1.66 | -4.56 | 2.611 | –", "-1.23 | -3.37 | 1.406 | –", "-0.81 | -2.22 | 0.603 | –", "-0.39 | -1.08 | 0.143 | (1.334)", "0.00 | 0.00 | 0.000 | (0.992)", "0.25 | 0.69 | 0.056 | 0.631", "0.50 | 1.37 | 0.222 | 0.289", "0.75 | 2.06 | 0.487 | 0.074", "1.00 | 2.74 | (0.802) | 0.000", "1.35 | 3.69 | (1.077) | 0.153", "1.68 | 4.60 | – | 0.618", "2.00 | 5.50 | – | 1.421", "2.33 | 6.39 | – | 2.626"]}, "host_crystal": {"primitive_cell_Å": ["0.0000 3.0398 0.0000", "-1.3888 0.0000 5.6410", "6.1283 -1.5199 0.0022"], "supercell_matrix": [[-2, -2, -1], [-4, 1, 0], [1, -1, -2]], "nearest_image_Å": 12.6, "means_over_directions_in_r²SCAN": {"optical_permittivity": 3.78, "static_permittivity": 11.0, "mean_longitudinal_optical_phonon_meV": 80}, "masses_of_one_band_and_valley_in_HSE06": {"electron": {"density_of_states": 0.27, "harmonic_mean": 0.27}, "hole": {"density_of_states": 3.7, "harmonic_mean": 3.6}}}, "notes_on_the_results": {"notes_with_values_in_HSE06_unless_they_name_another_method": ["In HSE06 the carrier changes its orbital on the defect between the minima. The curves keep to one orbital, so barriers beyond that change are less sure.", "In r²SCAN the level lies outside the gap, so one of the two charges would give up its carrier to a band."]}, "run_times": ["HSE06 relaxation and search for lower electronic states in our DFT code, 3 runs (169 atoms): 32 to 36 s each on one H100.", "HSE06 in our DFT code: both charges' relaxations, the points of both curves, and the searches for lower electronic states (169 atoms): 213 s on one H100.", "HSE06 relaxation of the perfect supercell, and band edges in the primitive cell, in our DFT code (170 atoms): 19 s on one H200.", "HSE06 electron–phonon couplings with the band edges in our DFT code (169 atoms): 229 s on one H100.", "DD-r²SCAN in our DFT code: both charges' relaxations, the points of both curves, and the searches for lower electronic states (169 atoms): 396 s on one H100.", "DD-r²SCAN relaxation of the perfect supercell, and band edges in the primitive cell, in our DFT code (170 atoms): 17 s on one H200.", "HISS in our DFT code: both charges' relaxations, the points of both curves, and the searches for lower electronic states (169 atoms): 324 s on one H100.", "HISS relaxation of the perfect supercell, and band edges in the primitive cell, in our DFT code (170 atoms): 51 s on one H200.", "r²SCAN in our DFT code: both charges' relaxations, the points of both curves, and the searches for lower electronic states (169 atoms): 1,345 s on 32 vCPUs (AMD EPYC 9755).", "r²SCAN relaxation of the perfect supercell, and band edges in the primitive cell, in our DFT code (170 atoms): 20 s on 32 vCPUs (AMD EPYC)."]}